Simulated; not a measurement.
{"formula": "InSnF5", "space_group": "Immm", "property": "elastic stiffness", "method": {"name": "r²SCAN, from the stresses under strains of about 1% with the atoms relaxed, at 0 K", "program": "dft", "known_error": "In our tests of r²SCAN on semiconductors and insulators without moments, the bulk modulus was typically 6% from the measured one (167 crystals), and the shear modulus 4%, mostly too high (57)."}, "notes": ["The constants are the independent ones, in Voigt's notation, with x along a and y in the plane of a and b.", "The first three moduli are a polycrystal's, as Hill's means of Reuss's and Voigt's bounds, and they give the sound speeds and the Debye temperature. The hydrostatic bulk modulus is a single crystal's, in the limit of zero pressure. The minimum conductivity is Cahill's estimate of what vibrations alone would carry in the same solid fully disordered, at high temperature, and isn't the crystal's.", "An elastically stable crystal can still have unstable vibrations.", "The values leave out spin–orbit coupling.", "The remaining notes are on the crystal's structure and ground state.", "The gap of a halide in r²SCAN is typically 25 to 35% too narrow, by our tests."], "caution": "Some of these results are doubtful; see the notes after them.", "structure": {"cell": {"a": 4.169, "b": 6.954, "c": 8.656}, "sites": [["In", "2a", 0, 0, 0], ["Sn", "2c", 0.5, 0.5, 0], ["F", "2b", 0, 0.5, 0.5], ["F", "4g", 0, 0.3009, 0], ["F", "4i", 0, 0, 0.2371]], "relaxed_in": "r²SCAN", "starting_structure": "a calculated one from the Alexandria database"}, "values": {"bulk_modulus_GPa": 67.2, "shear_modulus_GPa": 19.6, "young_modulus_GPa": 53.6, "poisson_ratio": 0.37, "elastically_stable": true, "elastic_constants_GPa": {"C11": 171, "C12": 50.2, "C13": 17.7, "C22": 85.9, "C23": 14.6, "C33": 220, "C44": 2.2, "C55": 5.8, "C66": 21.6}, "density_g_per_cm3": 4.35, "hydrostatic_bulk_modulus_GPa": 63.1, "bulk_modulus_bounds_GPa": [63.1, 71.3], "shear_modulus_bounds_GPa": [7.0, 32.2], "universal_anisotropy_index": 18, "bulk_over_shear_modulus": 3.43, "young_moduli_along_x_y_z_GPa": [142, 70.8, 217], "linear_compressibilities_along_x_y_z_per_TPa": [2.69, 9.44, 3.71], "longitudinal_sound_speed_km_per_s": 4.63, "transverse_sound_speed_km_per_s": 2.12, "mean_sound_speed_km_per_s": 2.39, "debye_temperature_K": 272, "minimum_lattice_thermal_conductivity_W_per_m_K": 0.72}, "ground_state": {"method": "r²SCAN", "program": "dft", "energy_above_hull_meV_per_atom": 83, "magnetic_order": "none"}, "notes_on_the_results": {"notes": ["The crystal is so anisotropic that its polycrystal's shear modulus, and what follows from that, is only a rough guide."]}, "run_times": {"this_property": ["r²SCAN relaxation in a fixed cell for the elastic constants, 6 runs (7 atoms, 192 k-points): from 7 s (4 steps) to 12 s (6 steps) on 16 vCPUs (AMD EPYC), summing to 51 s.", "r²SCAN relaxation in a fixed cell for the elastic constants (7 atoms, 192 k-points, 1 step): 9 s on 4 vCPUs (AMD EPYC).", "Together these used 14 vCPU-minutes."]}}